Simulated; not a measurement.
{"film": "amorphous In–Zn oxide (In:Zn = 2:1)", "defect": "a proton", "series": "Protons in whole cells of amorphous In–Ga–Zn oxides, from film to film", "method": "Plane-wave PAW DFT in our DFT code, at the one k-point (¼, ¼, ¼) and at the film's own fixed lattice. r²SCAN found the structures, with the middle of a smooth cutoff at 330 eV in the searches and then at 540 eV. HSE06, DD-PBE0 and HISS are single points at those structures, at 510 eV. DD-PBE0 has 1/ε∞ = 0.246 of exact exchange, by the film's calculated ε∞, and HISS is a double range-separated hybrid. An even number of electrons was relaxed without spin, and then tested for a lower magnetic state in r²SCAN, but not in the hybrids. \"HSE06, relaxed\" has each structure converged again in HSE06. The search alone was at the k-point (½, ½, ½). A site is named by the metals about its O in the perfect film. The proton was relaxed from three starts on every O, and from more on the lower ones, with no anneal of the film. The hydride was relaxed in holes throughout the cell, and again about the lowest. A minimum or a hop wasn't kept if its atoms that move over 0.5 Å are 20 or more, and form a chain across the cell, and so join their own images. A glass can relax for good when it's disturbed. So at low or limiting minima the defect was undone and the film relaxed, and any gain of over 0.05 eV was added back there, and at each minimum that is nearer to that film than to the first. That test can miss a gain, so a low site may still owe some of its depth to one. It can also find a gain that a form hadn't taken, which puts that form too high. H⁻ was also searched at a few single sites of the same cell, at (¼, ¼, ¼) and with its hops. The lowest of those forms count too where, after tests for a chain and for a gain, they lie clearly under the others in r²SCAN or in a hybrid's single point. At −1, H was also searched throughout the cell as a hydroxyl beside two electrons that metals trap, mostly by drawing two metals together as the O between them made way. That search was at (¼, ¼, ¼), and passed over any form whose undoing left the glass itself lower. Each such form has its own correction for images. It had no hops, so how fast it arises is unknown. Hops between those minima were then tried in rounds, the likeliest to carry the flow first, by nudged elastic bands or from guessed saddles, and each saddle was converged and relaxed down both sides. It gets the lesser of their gains, and lies no lower than either. A converged elastic band also joins its own ends, at its top, and a low one that failed to was run longer, with twice the images. A band can step over a narrow saddle or a gain, or pass through a minimum or a hop that spans the cell, and so may join its ends too low. The search paired only minima whose O lie within 3.5 Å in the perfect film, and tried at most two hops between two O. But the film can shift two O together, so a last stage also allowed pairs whose O lie further apart, and any hop that was guessed to be low. It tried those that were likely to lower the way across, in up to six rounds. The long-range barrier is the top of the lowest way that was found from a site to its own periodic image, over the cell's lowest site, without the zero-point energy. The diffusivity D is that of one defect in equilibrium on the whole periodic network, as the mean of three axes. The search aims at the lowest way in any direction, so D is often that of one channel, which repeats from cell to cell. Rates are from harmonic transition-state theory with quantum modes and no thermal expansion, times Skodje and Truhlar's tunnelling factor for a parabolic barrier. A prefactor is one saddle's rate divided by exp(−barrier/kT), so it includes the zero-point energy, which the barrier leaves out. Every method's rate has r²SCAN's prefactor, in which any other mode within 15 cm⁻¹ of zero counts as 15. The modes are the whole cell's, at the search's settings. A site's share of the time includes its vibrations' free energy, and a rate from the lowest site counts only for that site's share. Only the sites and saddles that matter most were converged at 540 eV, and have their own hybrids and modes. The rest keep the search's energies, moved as those moved on average, though a hybrid can reorder them by a few tenths of an eV. A linear fit of ours, of the hybrids' energies to interatomic distances, then picked any further minima of charge +1 that a hybrid might put under the lowest, and up to three of those were converged too. One was passed over if it lay in another relaxed film, or if its own or a neighbour's undoing showed a gain in r²SCAN, or by that fit one of over half its depth in a hybrid. No value is the fit's. It also picked saddles to converge, where their assumed heights made a hybrid's way across seem too low or too high. A step's free energy is never taken as lower than that of either end. Where unconverged minima more than halved D in that way, the weightiest were converged too. A missed hop would make D too low, and a missed deeper site too high. A real film also has rarer and deeper sites than one cell, and other defects that trap, so fewer defects should move more slowly there. A formation energy has the Fermi level at the same method's conduction edge, with the atoms at rest, counts O from ½O₂ and H from ½H₂, and has Kumagai and Oba's correction for a charge's images, as the mean over the cell's converged structures at that charge. The level is the Fermi level at which the lowest forms that were found at the two charges tie, wherever they lie in the cell. It's counted from that edge, so one in the gap is negative. D at the edge is for the Fermi level at the conduction edge, if the proton freely becomes the cell's lowest hydride or, where that was searched, its lowest hydroxyl beside two trapped electrons, which are assumed not to move. It counts H's own three modes in each. A hydride can in fact hop, which may raise it by several decades where the (+1/−1) level is in the gap, while a lower form at −1 would lower it. In, Ga and Zn count as bonded to O within 2.65, 2.35 and 2.5 Å, and to H within 2.45, 2.2 and 2.25. A bond to O is broken or made if it passes that by 0.15 Å on both sides.", "film's_making": "The film is modelled by 8 cubic, periodic and stoichiometric cells of 168 atoms, with no surface and no hydrogen of their own. A learned potential cooled each from a melt, at 30 K/ps from 1,900 to 700 K, at no pressure. Most compositions were cooled more slowly, but those like this one then tend to crystallise. r²SCAN relaxed the cells to zero pressure, though a cube keeps a shear stress of about 1 GPa, and aged them: it put a vacancy (neutral, and +2) or a proton at each O, or a hydride beside each metal atom, relaxed, undid that and relaxed again, and kept any form that was over 0.04 eV lower with no O–O or metal–metal bond. A wider search can still find lower ones. A sputtered or ALD film isn't made so, and its structure may differ.", "known_errors": "In six cells of different compositions, r²SCAN's search went on with more starts at every O and about 70% more hops, but within its limits on which minima it pairs. That moved the barrier by at most 0.04 eV (3%), and D at 300 °C by at most 0.4 of a decade. An anneal by a learned potential, of 32 ps at up to 900 K, then led to a deeper site in two, by 0.12 and 0.18 eV (9 and 15% of the barrier, and about a decade in D), or in all six, by up to 0.5, if changes that span the cell count. In 14 cells the lowest site and the two weightiest saddles were converged again in a cell eight times as large, in r²SCAN at the lower cutoff and with no new search. The heights of 27 saddles moved by 0.12 eV (root mean square; 9% of the mean barrier), and by up to 0.3, while 1 didn't converge. None of those cells was of lowered density. Some of a site's depth in a hybrid may be a gain of the film's that r²SCAN lacks. The remaining tests were of single hops in such films. At the full cutoff and with opposite finite differences, 12 hops' r²SCAN prefactors moved by 0.08 of a decade (root mean square; 20%), but the harmonic approximation itself wasn't tested. At the same structures, 31 r²SCAN barriers differed in VASP by 0.05 eV (root mean square; 6%). Against the RPA at the same structures, 36 barriers of defects with H were on average 12% lower in r²SCAN, and 7 to 8% in HSE06 and DD-PBE0, while HISS's scattered by 12%. For 24 of bare vacancies, the root mean square difference was 5% in HSE06 and DD-PBE0, 10% in r²SCAN and 14% in HISS.", "lab_check": "For H⁺ in crystalline In₂O₃, HSE06's diffusivity at 450 °C was 6 times the measured one, within our bar of 30 times, but its activation energy was 44% (0.21 eV) too high, which misses our bar of 25%. In amorphous InGaZnO₄, HSE06's diffusivity (a geometric mean of eight cells) was off from four measured ones by a factor of 12 (from the logarithms' root mean square), within the bar of 30, being about 12 times too low at 100 °C and 19 times too high at 400. Its activation energy was 54% (0.44 eV) over the slope through those four, which misses the bar of 25%, and the other methods' were 46 to 68% over. The search was widened after the first comparison, in which HSE06 had a factor of 14 and 61%. The four are from one study, by way of a later paper's figure, of films rich in H whose ratio we took to be 1:1:1, and don't lie on one line: deuterium's slope up to 200 °C is 0.89 eV, and H's from 300 °C is 1.29. In crystalline ZnO, where we set no bar as measured slopes disagree, HSE06's diffusivity at 300 °C was about 85 times two measured ones, which traps may lower. Models of films' anneals and transistors' drift that were built on like calculations have missed their tests against measurements.", "cell": {"name": "cell 7", "atoms": "In48 Zn24 O96", "side_Å": 13.01, "film's_density_g/cm³": 6.48, "defects_per_cm³": "5e+20"}, "search": "432 relaxations and 379 tried hops (19 of them in the last stage) gave 348 minima and 301 saddles that were kept. Of those, 7 sites and 22 tops were converged at 540 eV and kept, which in r²SCAN at 300 °C have 99% of the defect's time and 62% of the resistance. The main ones are given.", "lowest_sites": [{"site": "O 128 (In2Zn2)", "hydrogen": [{"nearest_O_Å": 0.976, "next_O_Å": 2.14, "between_those_O_Å": 2.95, "nearest_O's_metals": "Zn at 2.11 Å (4 O), In at 2.14 Å (5 O), In at 2.35 Å (6 O)", "Bader_charge_e": 0.61}], "film's_change": {"furthest_move": "O by 1.25 Å", "move_over_0.5_Å": "2 O, 2 In and 2 Zn", "bonds_broken": "1 In–O and 3 Zn–O", "bonds_made": "4 In–O and 1 Zn–O"}, "over_the_lowest_eV": {"r²SCAN": 0.0, "HSE06": 0.11, "DD-PBE0": 0.1, "HISS": 0.16, "HSE06, relaxed": 0.05}, "share_of_the_defect's_time_in_r²SCAN": {"100 °C": "97%", "400 °C": "92%"}}, {"site": "O 99 (In3)", "hydrogen": [{"nearest_O_Å": 1.011, "next_O_Å": 1.6, "between_those_O_Å": 2.59, "nearest_O's_metals": "In at 2.22 Å (6 O), In at 2.26 Å (6 O), In at 2.29 Å (6 O)", "Bader_charge_e": 0.62}], "film's_change": {"furthest_move": "O by 0.35 Å"}, "over_the_lowest_eV": {"r²SCAN": 0.01, "HSE06": 0.0, "DD-PBE0": 0.0, "HISS": 0.02, "HSE06, relaxed": 0.0}, "share_of_the_defect's_time_in_r²SCAN": {"100 °C": "3%", "400 °C": "3%"}}, {"site": "O 80 (In2Zn2)", "hydrogen": [{"nearest_O_Å": 0.985, "next_O_Å": 1.81, "between_those_O_Å": 2.73, "nearest_O's_metals": "In at 2.17 Å (6 O), In at 2.27 Å (5 O)", "Bader_charge_e": 0.6}], "film's_change": {"furthest_move": "Zn by 1.69 Å", "move_over_0.5_Å": "2 Zn and 3 O", "bonds_broken": "4 Zn–O", "bonds_made": "2 Zn–O"}, "over_the_lowest_eV": {"r²SCAN": 0.11, "HSE06": 0.07, "DD-PBE0": 0.07, "HISS": 0.0, "HSE06, relaxed": 0.06}, "share_of_the_defect's_time_in_r²SCAN": {"100 °C": "0%", "400 °C": "1%"}}], "lowest_way_across_in_r²SCAN": {"steps": 25, "sites": "O 109 (In2Zn2), O 88 (In2Zn2), O 154 (In2Zn2), O 99 (In3), O 95 (InZn3), O 136 (In2Zn2), O 104 (In2Zn2), O 130 (In3Zn), O 150 (InZn3), O 128 (In2Zn2), O 156 (In2Zn2), O 143 (In3), O 109 (In2Zn2)"}, "limiting_steps": [{"step": "the proton turns on its O", "top": "a saddle", "sites": ["InZn3"], "H_moves_Å": 1.88, "film's_change": {"furthest_move": "Zn by 0.99 Å", "move_over_0.5_Å": "2 Zn, 1 O and 1 In", "bonds_broken": "1 In–O and 3 Zn–O", "bonds_made": "3 In–O and 3 Zn–O"}, "hydrogen": [{"nearest_O_Å": 0.973, "next_O_Å": 2.23, "between_those_O_Å": 3.19, "nearest_O's_metals": "Zn at 1.94 Å (4 O), Zn at 2.06 Å (4 O)", "Bader_charge_e": 0.55}], "atoms_within_3.5_Å_of_the_moving_H_xyz": "H 0.00 0.00 0.00; O -0.94 -0.01 0.23; Zn -0.65 -0.87 1.94; O 2.22 -0.05 -0.18; Zn 1.41 -1.20 -1.40; Zn -1.31 1.95 -0.28; O 0.87 0.28 2.56; O 0.33 2.78 0.17; In 2.07 1.59 1.35; O 0.71 -2.87 -0.81; O 0.74 -0.71 -3.06; O -2.29 1.35 -1.83; O 0.21 -2.50 2.28; In -1.28 -0.04 -3.21", "imaginary_wavenumber_cm⁻¹": 51, "over_the_lowest_site_eV": {"r²SCAN": 1.26, "HSE06": 1.33, "DD-PBE0": 1.33, "HISS": 1.36, "HSE06, relaxed": 1.34}, "prefactor_from_r²SCAN's_lowest_site_THz": {"100 °C": 2.1, "200 °C": 2.3, "300 °C": 2.3, "400 °C": 2.4}, "share_of_the_network's_resistance_in_r²SCAN": {"100 °C": "12%", "400 °C": "8%"}}, {"step": "the proton moves to another O", "top": "a saddle", "sites": ["In2Zn", "In3"], "H_moves_Å": 3.18, "film's_change": {"furthest_move": "O by 0.40 Å"}, "hydrogen": [{"nearest_O_Å": 1.193, "next_O_Å": 1.26, "between_those_O_Å": 2.41, "nearest_O's_metals": "Zn at 2.05 Å (5 O), In at 2.20 Å (6 O), In at 2.21 Å (5 O)", "Bader_charge_e": 0.58}], "atoms_within_3.5_Å_of_the_moving_H_xyz": "H 0.00 0.00 0.00; O -0.89 0.00 0.80; O 1.17 0.09 -0.44; In 1.00 -0.63 1.73; In -1.43 1.71 -0.50; O -0.03 2.59 0.81; O 0.15 -2.58 1.30; In 2.24 2.01 0.16; O -0.55 1.72 -2.47; O -2.67 0.21 -1.51; In 2.24 -0.85 -2.07; In -1.17 -0.36 -2.92; Zn -2.27 -0.19 2.30; O 2.39 0.94 2.06; In -0.47 -3.34 -0.54; O -1.45 -2.34 -2.09", "imaginary_wavenumber_cm⁻¹": 1021, "over_the_lowest_site_eV": {"r²SCAN": 1.4, "HSE06": 1.45, "DD-PBE0": 1.45, "HISS": 1.59, "HSE06, relaxed": 1.43}, "prefactor_from_r²SCAN's_lowest_site_THz": {"100 °C": 310.0, "200 °C": 110.0, "300 °C": 60.0, "400 °C": 40.0}, "share_of_the_network's_resistance_in_r²SCAN": {"100 °C": "10%", "400 °C": "3%"}}, {"step": "the proton turns on its O", "top": "a saddle", "sites": ["In2Zn2"], "H_moves_Å": 2.03, "film's_change": {"furthest_move": "Zn by 0.78 Å", "move_over_0.5_Å": "1 Zn and 4 O", "bonds_broken": "2 In–O and 2 Zn–O", "bonds_made": "1 In–O and 2 Zn–O"}, "hydrogen": [{"nearest_O_Å": 0.97, "next_O_Å": 2.22, "between_those_O_Å": 3.18, "nearest_O's_metals": "Zn at 2.02 Å (4 O), In at 2.28 Å (6 O), In at 2.36 Å (6 O)", "Bader_charge_e": 0.55}], "atoms_within_3.5_Å_of_the_moving_H_xyz": "H 0.00 0.00 0.00; O 0.88 0.40 0.02; Zn -1.04 -1.32 -1.28; O -2.04 -0.77 0.44; Zn 0.39 2.10 0.99; O 0.25 -2.41 -0.48; In 1.77 -1.53 0.84; O 0.24 -1.48 2.31; O -0.98 -0.10 -2.69; In -2.67 1.05 -0.34; O -1.52 2.54 0.81; In 2.09 1.80 -1.45; O 0.43 1.79 2.89", "imaginary_wavenumber_cm⁻¹": 136, "over_the_lowest_site_eV": {"r²SCAN": 1.27, "HSE06": 1.27, "DD-PBE0": 1.27, "HISS": 1.24, "HSE06, relaxed": 1.27}, "prefactor_from_r²SCAN's_lowest_site_THz": {"100 °C": 0.55, "200 °C": 0.62, "300 °C": 0.66, "400 °C": 0.69}, "share_of_the_network's_resistance_in_r²SCAN": {"100 °C": "6%", "400 °C": "8%"}}, {"step": "the proton moves to another O", "top": "a saddle", "sites": ["In3", "In2Zn2"], "H_moves_Å": 2.67, "film's_change": {"furthest_move": "Zn by 0.78 Å", "move_over_0.5_Å": "1 Zn and 1 O", "bonds_broken": "1 In–O and 2 Zn–O", "bonds_made": "2 Zn–O"}, "hydrogen": [{"nearest_O_Å": 1.175, "next_O_Å": 1.31, "between_those_O_Å": 2.42, "nearest_O's_metals": "Zn at 2.05 Å (4 O), Zn at 2.09 Å (4 O), In at 2.23 Å (6 O), In at 2.31 Å (6 O)", "Bader_charge_e": 0.61}], "atoms_within_3.5_Å_of_the_moving_H_xyz": "H 0.00 0.00 0.00; O -0.58 0.66 -0.78; O 0.12 -0.98 0.86; In -2.03 -0.37 0.56; Zn 0.00 -0.61 -2.34; Zn 0.84 1.97 -1.44; O -1.73 -1.95 -0.85; O 1.76 0.40 -2.12; In 0.03 -2.90 -0.18; In 0.63 -0.98 2.88; O -1.91 0.72 2.43; Zn 2.52 -1.53 -1.25; O 0.89 -2.27 -2.19; O 2.08 0.60 2.63; O 0.52 3.39 -0.23; In -2.13 1.52 -2.26; O 3.43 -0.49 0.25", "imaginary_wavenumber_cm⁻¹": 1001, "over_the_lowest_site_eV": {"r²SCAN": 1.35, "HSE06": 1.4, "DD-PBE0": 1.4, "HISS": 1.5, "HSE06, relaxed": 1.39}, "prefactor_from_r²SCAN's_lowest_site_THz": {"100 °C": 190.0, "200 °C": 71.0, "300 °C": 40.0, "400 °C": 27.0}, "share_of_the_network's_resistance_in_r²SCAN": {"100 °C": "1%", "400 °C": "1%"}, "sets_the_barrier_in": ["r²SCAN"]}, {"step": "the film rearranges about the defect", "top": "a saddle", "sites": ["In2Zn2"], "H_moves_Å": 0.65, "film's_change": {"furthest_move": "Zn by 1.97 Å", "move_over_0.5_Å": "1 Zn, 1 O and 1 In", "bonds_broken": "2 In–O and 2 Zn–O", "bonds_made": "3 In–O and 5 Zn–O"}, "hydrogen": [{"nearest_O_Å": 0.991, "next_O_Å": 1.62, "between_those_O_Å": 2.58, "nearest_O's_metals": "Zn at 2.02 Å (4 O), In at 2.17 Å (6 O), Zn at 2.38 Å (4 O)", "Bader_charge_e": 0.6}], "atoms_within_3.5_Å_of_the_moving_H_xyz": "H 0.00 0.00 0.00; O 0.50 -0.78 0.35; O -0.39 1.24 -0.97; Zn 1.52 0.82 -1.08; Zn -0.49 -0.63 2.10; In -0.41 -2.32 -0.90; O -1.76 0.87 1.79; O -2.27 -1.25 -0.79; In -2.51 0.74 -0.96; O 0.94 2.39 1.56; In -0.93 2.81 0.93; O 2.88 -0.28 -1.76; O 3.31 0.09 1.01; O 0.97 -0.06 3.34", "imaginary_wavenumber_cm⁻¹": 81, "over_the_lowest_site_eV": {"r²SCAN": 1.42, "HSE06": 1.35, "DD-PBE0": 1.35, "HISS": 1.29, "HSE06, relaxed": 1.34}, "prefactor_from_r²SCAN's_lowest_site_THz": {"100 °C": 0.45, "200 °C": 0.54, "300 °C": 0.6, "400 °C": 0.63}, "share_of_the_network's_resistance_in_r²SCAN": {"100 °C": "0%", "400 °C": "0%"}, "sets_the_barrier_in": ["HSE06", "DD-PBE0", "HSE06, relaxed"]}, {"step": "the proton moves to another O", "top": "a saddle", "sites": ["In2Zn2", "InZn3"], "H_moves_Å": 1.63, "film's_change": {"furthest_move": "O by 0.88 Å", "move_over_0.5_Å": "1 O, 1 In and 1 Zn", "bonds_broken": "1 In–O and 1 Zn–O", "bonds_made": "1 In–O"}, "hydrogen": [{"nearest_O_Å": 1.199, "next_O_Å": 1.27, "between_those_O_Å": 2.41, "nearest_O's_metals": "Zn at 1.97 Å (4 O), Zn at 2.09 Å (4 O), In at 2.19 Å (6 O)", "Bader_charge_e": 0.6}], "atoms_within_3.5_Å_of_the_moving_H_xyz": "H 0.00 0.00 0.00; O -0.77 -0.18 -0.90; O 0.44 -0.11 1.18; Zn -1.32 -1.07 0.91; Zn 0.12 0.60 -2.48; Zn 2.33 1.38 -0.19; O 1.14 1.96 -1.60; O -1.03 -2.90 0.62; In 0.47 1.60 2.67; O 3.14 -0.33 -0.02; In 2.27 -1.05 1.96; O 1.49 2.64 1.12; In -2.78 0.06 -1.72; O -2.85 -0.22 1.72; O 1.23 -2.60 -1.71; In 0.03 3.34 -0.17; O -1.22 2.74 1.57; Zn -2.78 1.70 1.26", "imaginary_wavenumber_cm⁻¹": 1051, "over_the_lowest_site_eV": {"r²SCAN": 1.25, "HSE06": 1.3, "DD-PBE0": 1.3, "HISS": 1.36, "HSE06, relaxed": 1.3}, "prefactor_from_r²SCAN's_lowest_site_THz": {"100 °C": 320.0, "200 °C": 120.0, "300 °C": 69.0, "400 °C": 47.0}, "share_of_the_network's_resistance_in_r²SCAN": {"100 °C": "0%", "400 °C": "0%"}, "sets_the_barrier_in": ["HISS"]}], "long-range_barrier_eV": {"r²SCAN": 1.35, "HSE06": 1.35, "DD-PBE0": 1.35, "HISS": 1.36, "HSE06, relaxed": 1.34}, "its_range_across_methods": {"eV": 0.02, "percent_of_their_mean": 1}, "that_barrier_plus_the_lowest_site's_formation_energy_eV": {"r²SCAN": -0.27, "HSE06": -0.14, "DD-PBE0": 0.15, "HISS": 0.17, "HSE06, relaxed": -0.1}, "level_(+1/−1)_between_the_lowest_forms,_with_H⁻_alone_at_−1,_from_the_conduction_edge_eV": {"r²SCAN": 1.25, "HSE06": 1.1, "DD-PBE0": 0.81, "HISS": 0.64, "HSE06, relaxed": 1.04}, "that_level_with_the_lower_of_H⁻_and_a_hydroxyl_beside_two_trapped_electrons_eV": {"r²SCAN": 1.08, "HSE06": 0.89, "DD-PBE0": 0.6, "HISS": 0.47, "HSE06, relaxed": 0.83}, "methods_agree_on_that_one's_sign": true, "note_on_it": "In r²SCAN it rests on a shallow trap, whose electrons the band may take in a larger cell.", "diffusivity": {"100 °C": {"log10_of_D_in_cm²/s": {"r²SCAN": -18.6, "HSE06": -18.0, "DD-PBE0": -18.1, "HISS": -18.5, "HSE06, relaxed": -18.4}, "range_in_decades": 0.6, "log10_of_D_at_the_edge": "the same", "proton's_over_deuteron's_in_r²SCAN": 2.3}, "200 °C": {"log10_of_D_in_cm²/s": {"r²SCAN": -15.1, "HSE06": -14.5, "DD-PBE0": -14.6, "HISS": -14.9, "HSE06, relaxed": -14.9}, "range_in_decades": 0.5, "log10_of_D_at_the_edge": "the same", "proton's_over_deuteron's_in_r²SCAN": 1.9}, "300 °C": {"log10_of_D_in_cm²/s": {"r²SCAN": -12.8, "HSE06": -12.3, "DD-PBE0": -12.3, "HISS": -12.5, "HSE06, relaxed": -12.6}, "range_in_decades": 0.5, "log10_of_D_at_the_edge": "the same", "proton's_over_deuteron's_in_r²SCAN": 1.7}, "400 °C": {"log10_of_D_in_cm²/s": {"r²SCAN": -11.1, "HSE06": -10.7, "DD-PBE0": -10.7, "HISS": -10.8, "HSE06, relaxed": -11.0}, "range_in_decades": 0.4, "log10_of_D_at_the_edge": "the same", "proton's_over_deuteron's_in_r²SCAN": 1.6}}, "Arrhenius_fit_of_D": {"activation_energy_eV": {"r²SCAN": 1.25, "HSE06": 1.21, "DD-PBE0": 1.22, "HISS": 1.28, "HSE06, relaxed": 1.23}, "log10_of_D0_in_cm²/s": {"r²SCAN": -1.8, "HSE06": -1.6, "DD-PBE0": -1.6, "HISS": -1.2, "HSE06, relaxed": -1.8}}, "notes": ["The defect was undone at 73 minima of charge +1, and the film gained under 0.05 eV at each.", "At 1 of these sites and saddles the modes failed, or didn't suit a minimum or a saddle, so the others' stand in.", "The last stage ended with some hops still worth trying."], "run_times": ["rough r²SCAN relaxations of a search, in our DFT code, 79 runs (168 atoms): 7 to 22 s each on one H200.", "rough r²SCAN searches for saddles, from guesses or nudged elastic bands, with their descents, in our DFT code, 120 runs (169 atoms): 23 to 145 s each on one H200.", "rough r²SCAN searches for saddles, from guesses or nudged elastic bands, with their descents, in our DFT code, 19 runs (169 atoms): 64 to 1,063 s each on 8 vCPUs (AMD EPYC, Intel Xeon).", "r²SCAN relaxation and single point, in our DFT code, 7 runs (169 atoms): 13 to 21 s each on one H200.", "single points in HSE06, DD-PBE0, HISS, with the search for lower states, in our DFT code, 18 runs (169 atoms): 37 to 73 s each on one H200.", "HSE06 relaxation and single point, in our DFT code, 7 runs (169 atoms): 21 to 31 s each on one H200.", "the whole cell's rough r²SCAN force constants, by finite differences, in our DFT code, 18 runs (169 atoms): 124 to 186 s each on one H200.", "r²SCAN saddle search and single point, in our DFT code, 11 runs (169 atoms): 13 to 21 s each on one H200.", "HSE06 saddle search and single point, in our DFT code, 11 runs (169 atoms): 31 to 43 s each on one H200.", "the molecule H₂ in each method, in our DFT code (2 atoms): 141 s on 8 vCPUs (AMD EPYC).", "r²SCAN saddle search and single point, in our DFT code, 10 runs (169 atoms): 214 to 454 s each on 8 vCPUs (AMD EPYC, Intel Xeon).", "single points in HSE06, DD-PBE0, HISS, with the search for lower states, in our DFT code, 11 runs (169 atoms): 39 to 56 s each on one H100.", "HSE06 saddle search and single point, in our DFT code, 10 runs (169 atoms): 31 to 84 s each on one H100.", "the whole cell's rough r²SCAN force constants, by finite differences, in our DFT code, 10 runs (169 atoms): 138 to 193 s each on one H100.", "r²SCAN relaxation and single point, in our DFT code (169 atoms): 354 s on 8 vCPUs (Intel Xeon).", "HSE06 relaxation and single point, in our DFT code (169 atoms): 37 s on one H100."]}